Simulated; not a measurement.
{"material": "amorphous SiO₂", "defect": "interstitial O", "method": "These results are calculated by density functional theory, in the hybrid HSE06 unless a key names another functional. The film is modelled by 6 periodic cells, with no surface, which were chosen from 12 for a low energy, a wide gap and few dangling bonds. First the learned potential PET-MAD-S 1.6 quenched them from the melt at about 80 K/ps, with springs to keep hot anions from pairing. r²SCAN then aged each by keeping whichever of over 100 local disturbances lowered it, and r²SCAN+rVV10 relaxed it to zero stress. Plain r²SCAN then relaxed its atoms once more. Each site is a random hollow of a cell. The film only relaxes about the defect, and isn't melted or annealed with it. The search can move the defect by a bond or more, and to another place at each charge. Our plane-wave PAW DFT code relaxed each charge at fixed volume and spin, first in r²SCAN (500 eV) from distorted starts and from the neighbouring charges' structures, and then in HSE06 (450 eV) from the best of those, at the k-point (¼, ¼, ¼), with Γ too for the band edges. Spin–orbit coupling and zero-point motion are left out. Charged cells have Kumagai and Oba's correction, and vertical levels that of Gake et al., both in our own code, with the film's dielectric constants from perturbation theory in r²SCAN, at Γ in one to three of its cells.", "known_error": "In our tests, mostly on vacancies, H and main-group guests in oxides and nitrides, a site's thermodynamic level in HSE06 moved by 0.05 eV in VASP at the same structures (root mean square), by 0.2 in a cell four times as large, and by 0.2 with 60% more starts, which moved a mean of six sites by 0.1. Most hardly moved, and a few by 1 eV or more. Those starts moved HSE06's vertical levels by 0.4 eV, and formation energies in both HSE06 and r²SCAN by 0.2, apart from two sites in Si₃N₄. Where we compared them, HSE06's gaps of such cells lay from about 1.5 eV under measured ones (SiO₂ and AlN) to about 1 over (Nb₂O₅), so whether a level near an edge is in a real film's gap isn't settled.", "check_against_measurements": "In HSE06, eleven vertical levels in amorphous oxides were 0.9 eV from measured absorption, photoemission and detrapping energies (root mean square), which misses our bar of 0.6, though an absorption also has the attraction that these leave out. The error in a change was 1.2 eV, against 2.1 for predicting none. HSE06's thermodynamic levels in two silicate glasses failed against redox potentials in melts: under 80% of pairs were in order, and changes were worse than predicting none. A melt compensates each charge and these cells don't, and the errors follow the defect's charge, by about 1 eV for each unit.", "warnings": ["Some of these results are doubtful; see the notes after them."], "definitions": "A level is the Fermi level at which two relaxed charges are equal in energy, whatever barrier lies between them. A vertical level keeps the atoms of its first charge, and has no attraction between electron and hole. Each method's edges are its own highest filled and lowest empty levels of the same cell with nothing added. They can be tail states, and they and the film's own traps can lie on the miscoordinated atoms that a fast quench leaves. U is the level at which a charge gains an electron less that at which it loses one. It is given only at sites where every carrier is on or beside the defect, so its mean needn't be the difference of the mean levels. A carrier counts as spread if under about half of it lies in a sphere of 15 atoms' volume. So small a cell can't hold a shallow, hydrogen-like state. A state with no unpaired electron is spin-restricted. Each method has its own state of each charge, which is the lowest that it found, except that one with a spread carrier has to be 0.7 eV lower to count, and one with a carrier trapped elsewhere 0.5 eV. Charges that weren't tried can be lower, as the film itself can trap further carriers. A bond is any contact within 0.45 Å of the covalent radii's sum that no third atom bridges at over 80°. Formation energies have the Fermi level at the method's own valence edge, and exchange atoms with O₂ molecules. They leave out what the glass itself gained, where undoing the defect shows a gain. An atom's spin or share is that in its Voronoi cell.", "charges_tried": ["+1", "0", "−1", "−2"], "site": "2 of 6", "place_angstrom": [4.99, 11.06, 10.5], "the_host_cells_atoms_by_number_of_bonds_in_r2scan": {"O": {"2": 72}, "Si": {"4": 36}}, "structure_before_relaxing_made_from_the_r2scan_host": {"lattice_angstrom": [[11.727, 0.015, -0.007], [0.015, 11.403, 0.171], [-0.007, 0.171, 11.573]], "positions_angstrom": {"O1": [3.82, 2.45, 1.67], "O2": [4.86, 1.62, 11.24], "O3": [5.85, 9.45, 1.54], "O4": [7.17, 10.68, 3.38], "O5": [0.85, 3.22, 7.81], "O6": [8.36, 8.76, 2.03], "O7": [6.43, 3.31, 5.99], "O8": [9.11, 4.17, 11.43], "O9": [11.18, 3.27, 10.03], "O10": [3.22, 9.47, 1.35], "O11": [8.32, 3.77, 4.19], "O12": [1.16, 5.36, 11.24], "O13": [7.91, 1.78, 7.53], "O14": [8.79, 6.46, 0.84], "O15": [11.63, 5.28, 2.88], "O16": [5.78, 6.83, 11.23], "O17": [3.09, 5.37, 9.44], "O18": [7.32, 2.04, 10.7], "O19": [3.64, 5.29, 0.4], "O20": [8.17, 5.28, 6.36], "O21": [9.35, 11.15, 6.89], "O22": [2.46, 0.52, 0.26], "O23": [4.16, 6.84, 4.23], "O24": [1.59, 3.27, 2.78], "O25": [9.71, 1.6, 11.51], "O26": [4.35, 0.02, 2.32], "O27": [10.11, 4.2, 7.78], "O28": [1.82, 3.36, 5.32], "O29": [9.74, 2.1, 5.67], "O30": [3.39, 2.97, 7.4], "O31": [10.5, 1.63, 8.13], "O32": [2.71, 7.66, 7.98], "O33": [7.91, 6.12, 9.99], "O34": [2.26, 5.29, 6.94], "O35": [10.15, 9.5, 11.03], "O36": [11.37, 3.28, 1.02], "O37": [10.45, 6.17, 10.46], "O38": [9.48, 6.71, 3.33], "O39": [6.07, 1.78, 3.05], "O40": [0.41, 8.67, 6.94], "O41": [2.91, 10.07, 10.35], "O42": [8.49, 11.21, 10.05], "O43": [2.39, 10.21, 7.74], "O44": [5.48, 5.63, 2.1], "O45": [10.49, 5.0, 5.21], "O46": [3.56, 0.79, 8.89], "O47": [9.61, 8.83, 5.98], "O48": [8.69, 1.38, 3.32], "O49": [3.83, 4.37, 3.79], "O50": [10.86, 8.05, 1.54], "O51": [5.88, 4.16, 11.47], "O52": [2.65, 8.63, 5.55], "O53": [0.72, 6.24, 8.84], "O54": [0.58, 7.9, 10.9], "O55": [0.8, 9.96, 0.5], "O56": [4.88, 9.89, 8.46], "O57": [7.2, 9.56, 7.13], "O58": [11.51, 7.32, 4.8], "O59": [6.25, 5.4, 4.52], "O60": [7.83, 11.16, 0.94], "O61": [7.63, 8.71, 10.56], "O62": [7.03, 0.81, 5.27], "O63": [10.34, 6.71, 7.13], "O64": [10.8, 2.86, 3.47], "O65": [5.33, 1.24, 7.14], "O66": [3.54, 1.84, 4.09], "O67": [5.32, 2.93, 9.14], "O68": [4.46, 9.29, 3.81], "O69": [5.12, 8.33, 6.26], "O70": [9.31, 9.15, 8.58], "O71": [6.15, 7.63, 8.66], "O72": [2.7, 3.19, 10.94], "Si73": [8.33, 0.85, 11.11], "Si74": [0.28, 6.41, 10.38], "Si75": [0.06, 3.68, 2.53], "Si76": [5.88, 2.74, 10.65], "Si77": [4.47, 9.85, 2.3], "Si78": [10.8, 6.07, 4.03], "Si79": [5.82, 8.86, 7.63], "Si80": [11.47, 8.79, 0.22], "Si81": [9.37, 1.3, 7.03], "Si82": [6.67, 1.8, 6.49], "Si83": [3.46, 10.57, 8.91], "Si84": [10.33, 3.1, 11.4], "Si85": [8.88, 9.63, 10.06], "Si86": [6.84, 7.34, 10.1], "Si87": [11.11, 3.1, 8.43], "Si88": [3.4, 1.83, 0.23], "Si89": [8.82, 9.66, 7.13], "Si90": [2.02, 8.8, 7.04], "Si91": [7.33, 9.98, 1.93], "Si92": [4.92, 5.55, 3.63], "Si93": [2.36, 10.31, 0.25], "Si94": [4.12, 8.26, 4.99], "Si95": [10.93, 7.91, 6.2], "Si96": [4.49, 1.52, 2.82], "Si97": [7.23, 0.81, 3.68], "Si98": [7.3, 4.45, 5.26], "Si99": [9.41, 2.56, 4.17], "Si100": [9.04, 5.75, 11.09], "Si101": [2.69, 3.24, 3.97], "Si102": [2.24, 6.15, 8.3], "Si103": [2.64, 4.81, 10.9], "Si104": [4.38, 2.0, 8.19], "Si105": [9.36, 7.51, 1.93], "Si106": [5.25, 5.38, 0.51], "Si107": [9.77, 5.28, 6.65], "Si108": [2.07, 3.68, 6.87], "O109": [4.99, 11.06, 10.5]}}, "gap_in_hse06_ev": 7.51, "gap_in_r2scan_ev": 6.36, "levels": [{"charges": "+1/0", "above_valence_edge_in_hse06_ev": 1.17, "below_conduction_edge_in_hse06_ev": 6.34, "above_valence_edge_in_r2scan_ev": 0.31}, {"charges": "0/−1", "above_valence_edge_in_hse06_ev": 4.22, "below_conduction_edge_in_hse06_ev": 3.29, "above_valence_edge_in_r2scan_ev": 3.18}, {"charges": "−1/−2", "above_valence_edge_in_hse06_ev": 4.69, "below_conduction_edge_in_hse06_ev": 2.83, "above_valence_edge_in_r2scan_ev": 3.77}], "vertical_levels": [{"from_charge": "+1", "to_charge": "0", "above_valence_edge_in_hse06_ev": 3.01, "below_conduction_edge_in_hse06_ev": 4.5}, {"from_charge": "0", "to_charge": "+1", "above_valence_edge_in_hse06_ev": -0.29, "below_conduction_edge_in_hse06_ev": 7.8, "notes_on_hse06": ["Here it lies within the valence band."]}, {"from_charge": "−1", "to_charge": "0", "above_valence_edge_in_hse06_ev": 0.85, "below_conduction_edge_in_hse06_ev": 6.66}, {"from_charge": "−1", "to_charge": "−2", "above_valence_edge_in_hse06_ev": 7.88, "below_conduction_edge_in_hse06_ev": -0.37, "notes_on_hse06": ["Here it lies within the conduction band."]}, {"from_charge": "−2", "to_charge": "−1", "above_valence_edge_in_hse06_ev": 2.45, "below_conduction_edge_in_hse06_ev": 5.06}], "u_by_charge_in_hse06_ev": {"0": 3.06, "−1": 0.46}, "states_in_hse06": [{"charge": "+1", "unpaired_electrons": 1, "carriers": "on or beside the defect", "lowest_of_the_charges_tried_at_fermi_levels": "below 1.17 eV", "formation_energy_in_hse06_ev": 0.12, "formation_energy_in_r2scan_ev": 0.93, "correction_included_in_hse06_ev": 0.5, "bonds_of_the_added_O": "O at 1.30, Si at 1.83 Å", "O_atoms_that_moved_over_1.2_angstrom_and_may_have_moved_the_defect": 1, "new_bonds_between_anions": ["O56–O109 at 1.30 Å"], "atoms_with_most_spin": [{"atom": "O56", "spin": 0.48, "from_the_added_atom_angstrom": 1.3, "bonds": "O at 1.30, Si at 1.81 Å"}, {"atom": "O109", "spin": 0.48}], "unpaired_electrons_tried_in_either_method": [1, 3], "starts": {"HSE06": 1, "r²SCAN": 26}, "largest_force_ev_per_angstrom": 0.018, "relaxed_positions_of_atoms_that_moved_over_0.15_angstrom": {"O3": [5.77, 9.69, 1.35], "O6": [8.11, 8.66, 2.06], "O15": [11.51, 5.23, 2.75], "O22": [2.34, 0.64, 0.37], "O23": [4.03, 6.71, 4.18], "O26": [4.14, -0.03, 2.52], "O28": [1.82, 3.56, 5.34], "O30": [3.44, 3.16, 7.38], "O32": [2.92, 7.74, 7.97], "O34": [2.15, 5.43, 7.04], "O39": [5.95, 1.71, 3.15], "O40": [0.64, 8.54, 6.82], "O41": [2.46, 10.29, 10.38], "O46": [3.38, 0.99, 8.88], "O47": [9.92, 8.88, 5.9], "O50": [10.68, 8.19, 1.69], "O52": [2.93, 8.77, 5.56], "O53": [0.83, 6.61, 9.0], "O54": [0.59, 7.99, 11.22], "O55": [0.61, 10.11, 0.75], "O56": [5.06, 9.83, 7.77], "O57": [7.49, 9.28, 6.9], "O58": [11.61, 7.21, 4.67], "O61": [7.66, 8.69, 10.41], "O62": [6.92, 0.72, 5.35], "O64": [10.7, 2.81, 3.37], "O66": [3.41, 1.84, 4.19], "O68": [4.61, 9.06, 3.59], "O69": [5.38, 8.04, 6.0], "O70": [9.46, 9.24, 8.55], "O71": [6.24, 7.53, 8.57], "Si74": [0.33, 6.57, 10.52], "Si79": [6.18, 8.49, 7.3], "Si80": [11.37, 8.88, 0.4], "Si83": [3.07, 10.84, 9.03], "Si89": [9.08, 9.64, 7.03], "Si90": [2.2, 8.82, 6.99], "Si93": [2.15, 10.45, 0.39], "Si94": [4.23, 8.15, 4.84], "Si95": [11.12, 7.82, 6.09], "Si96": [4.37, 1.48, 2.94], "Si102": [2.29, 6.3, 8.39], "Si104": [4.34, 2.15, 8.21], "O109": [4.66, 9.94, 9.0]}}, {"charge": "0", "unpaired_electrons": 0, "carriers": "on or beside the defect", "lowest_of_the_charges_tried_at_fermi_levels": "above 1.17 eV and below 4.22 eV", "formation_energy_in_hse06_ev": 1.29, "formation_energy_in_r2scan_ev": 1.24, "bonds_of_the_added_O": "O at 1.44, Si at 1.67 Å", "O_atoms_that_moved_over_1.2_angstrom_and_may_have_moved_the_defect": 1, "new_bonds_between_anions": ["O56–O109 at 1.44 Å"], "other_minima": [{"uncorrected_energy_over_this_in_hse06_ev": 0.46, "unpaired_electrons": 0}], "unpaired_electrons_tried_in_either_method": [0, 2], "starts": {"HSE06": 2, "r²SCAN": 31}, "largest_force_ev_per_angstrom": 0.026, "relaxed_positions_of_atoms_that_moved_over_0.15_angstrom": {"O3": [5.77, 9.66, 1.38], "O6": [8.1, 8.64, 2.11], "O22": [2.35, 0.62, 0.39], "O26": [4.18, 0.01, 2.48], "O30": [3.34, 3.15, 7.54], "O32": [2.94, 7.65, 7.92], "O34": [2.01, 5.37, 7.09], "O40": [0.66, 8.53, 6.88], "O41": [2.45, 10.25, 10.41], "O46": [3.44, 0.88, 8.92], "O47": [9.99, 8.94, 5.91], "O50": [10.66, 8.23, 1.72], "O52": [2.87, 8.74, 5.53], "O53": [0.83, 6.64, 9.06], "O54": [0.61, 7.94, 11.33], "O55": [0.61, 10.11, 0.77], "O56": [5.4, 9.98, 7.99], "O57": [7.51, 9.15, 6.79], "O58": [11.64, 7.21, 4.72], "O60": [7.96, 11.09, 0.97], "O65": [5.18, 1.36, 7.11], "O68": [4.61, 9.14, 3.65], "O69": [5.32, 8.07, 6.08], "O70": [9.43, 9.23, 8.53], "O71": [6.27, 7.51, 8.56], "Si74": [0.35, 6.55, 10.58], "Si79": [6.11, 8.61, 7.37], "Si80": [11.37, 8.88, 0.43], "Si83": [3.26, 10.68, 9.09], "Si89": [9.03, 9.62, 7.01], "Si90": [2.24, 8.8, 7.01], "Si93": [2.15, 10.43, 0.38], "Si94": [4.24, 8.18, 4.87], "Si95": [11.15, 7.85, 6.13], "Si105": [9.23, 7.51, 2.03], "O109": [4.68, 9.82, 9.22]}}, {"charge": "−1", "unpaired_electrons": 1, "carriers": "on or beside the defect", "lowest_of_the_charges_tried_at_fermi_levels": "above 4.22 eV and below 4.69 eV", "formation_energy_in_hse06_ev": 5.51, "formation_energy_in_r2scan_ev": 4.42, "correction_included_in_hse06_ev": 0.35, "bonds_of_the_added_O": "Si at 1.61, Si at 1.64 Å", "O_atoms_that_moved_over_1.2_angstrom_and_may_have_moved_the_defect": 3, "atoms_with_most_spin": [{"atom": "O55", "spin": 0.89, "from_the_added_atom_angstrom": 4.7, "bonds": "Si at 1.66 Å"}], "other_minima": [{"uncorrected_energy_over_this_in_hse06_ev": 0.25, "unpaired_electrons": 1}], "unpaired_electrons_tried_in_either_method": [1], "starts": {"HSE06": 2, "r²SCAN": 31}, "largest_force_ev_per_angstrom": 0.022, "relaxed_positions_of_atoms_that_moved_over_0.15_angstrom": {"O1": [3.51, 2.29, 1.71], "O3": [5.64, 9.82, 1.37], "O5": [0.68, 2.9, 7.67], "O6": [7.83, 8.55, 2.1], "O10": [3.05, 9.47, 1.23], "O13": [7.68, 1.69, 7.52], "O14": [8.55, 6.31, 0.93], "O15": [11.33, 5.26, 2.78], "O17": [3.04, 5.55, 9.53], "O22": [2.47, 0.48, 0.04], "O23": [4.04, 6.7, 4.32], "O24": [1.47, 3.44, 2.99], "O26": [3.9, -0.11, 2.65], "O28": [1.99, 3.7, 5.49], "O29": [9.5, 2.14, 5.68], "O30": [3.24, 3.23, 7.77], "O31": [10.21, 1.65, 8.17], "O32": [2.74, 7.64, 7.8], "O34": [1.61, 5.33, 7.4], "O35": [10.15, 9.33, 11.12], "O37": [10.5, 6.25, 10.73], "O38": [9.16, 6.61, 3.46], "O39": [5.79, 1.65, 2.98], "O40": [0.48, 8.68, 6.77], "O41": [0.76, 10.18, 11.41], "O48": [8.45, 1.45, 3.31], "O49": [3.92, 4.3, 3.68], "O50": [10.41, 8.06, 1.76], "O52": [2.73, 8.76, 5.44], "O53": [0.82, 6.95, 9.38], "O54": [0.57, 7.81, 11.89], "O55": [-0.17, 10.05, 1.93], "O56": [4.94, 9.93, 8.27], "O58": [11.39, 7.31, 4.67], "O62": [6.79, 0.84, 5.24], "O65": [5.06, 1.53, 6.98], "O66": [3.35, 1.9, 4.2], "O68": [4.54, 8.99, 3.56], "Si74": [0.32, 6.62, 10.89], "Si77": [4.26, 9.85, 2.22], "Si78": [10.6, 6.06, 3.98], "Si80": [11.37, 9.0, 0.67], "Si81": [9.16, 1.29, 7.02], "Si82": [6.5, 1.88, 6.43], "Si91": [7.15, 9.99, 1.92], "Si93": [2.32, 10.27, 0.0], "Si96": [4.18, 1.43, 2.9], "Si97": [7.01, 0.81, 3.65], "Si101": [2.66, 3.37, 4.07], "Si102": [2.06, 6.38, 8.54], "Si104": [4.29, 2.13, 8.25], "Si105": [9.0, 7.43, 2.04], "Si108": [1.89, 3.77, 7.08], "O109": [3.13, 10.0, 10.23]}}, {"charge": "−2", "unpaired_electrons": 0, "lowest_of_the_charges_tried_at_fermi_levels": "above 4.69 eV", "formation_energy_in_hse06_ev": 10.19, "formation_energy_in_r2scan_ev": 8.19, "correction_included_in_hse06_ev": 1.44, "bonds_of_the_added_O": "Si at 1.67, Si at 1.73 Å", "O_atoms_that_moved_over_1.2_angstrom_and_may_have_moved_the_defect": 1, "other_minima": [{"uncorrected_energy_over_this_in_hse06_ev": 0.56, "unpaired_electrons": 0}], "unpaired_electrons_tried_in_either_method": [0], "starts": {"HSE06": 2, "r²SCAN": 15}, "largest_force_ev_per_angstrom": 0.027, "relaxed_positions_of_atoms_that_moved_over_0.15_angstrom": {"O5": [0.75, 3.07, 7.85], "O6": [8.0, 8.41, 2.42], "O9": [11.07, 3.13, 10.09], "O13": [7.78, 1.72, 7.35], "O25": [9.66, 1.58, 11.75], "O31": [10.33, 1.59, 8.14], "O32": [2.78, 7.62, 7.85], "O34": [1.99, 5.26, 7.07], "O35": [10.23, 9.42, 10.92], "O38": [9.48, 6.58, 3.42], "O39": [5.92, 2.03, 3.1], "O42": [8.34, 11.3, 10.28], "O46": [3.65, 0.75, 8.77], "O47": [9.59, 8.77, 6.13], "O48": [8.84, 1.49, 3.18], "O50": [10.62, 8.31, 1.74], "O53": [0.79, 6.58, 9.03], "O54": [0.52, 7.76, 11.39], "O60": [8.4, 10.46, 0.92], "O62": [7.13, 1.05, 4.9], "O64": [10.89, 2.94, 3.58], "O65": [5.25, 1.33, 6.85], "O70": [9.15, 9.33, 8.71], "Si73": [8.16, 0.84, 11.58], "Si74": [0.28, 6.43, 10.55], "Si80": [11.37, 8.83, 0.39], "Si82": [6.64, 1.82, 6.18], "Si85": [8.79, 9.77, 10.25], "Si87": [11.0, 3.0, 8.5], "Si91": [7.39, 9.85, 2.01], "Si97": [7.26, 1.0, 3.07], "Si105": [9.25, 7.47, 2.09], "O109": [7.25, 12.65, 13.09]}}], "notes_on_the_results": {"warnings": ["HSE06 often shares a hole between two O in silica, as at five of our six sites of Al there, where spin resonance finds it on one."]}}